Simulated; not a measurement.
{"formula": "Ta4WIr5", "space_group": "P4/mmm", "property": "relaxed structure and formation energy", "method": {"name": "r²SCAN", "program": "dft", "known_error": "On alloys and other crystals with few anions or none in our tests, it missed measured formation enthalpies by 0.05 eV per atom and volumes by 1.5% on average. Its competing phases and elements may have used any of our builds. Put on one zero, their energies agreed within 0.13 meV per atom in nine of ten, but about one magnetic run in fifty ended in another state."}, "notes": ["A learned potential took the relaxation's first steps, and DFT finished it. No distortion of lower symmetry was looked for, except any that an order of spins or orbitals brings, so the crystal may be unstable against one.", "The values with spin–orbit coupling rest on a further run, with no atom moved. All the others leave it out.", "The hull is built from a list of measured and predicted phases of these elements, in the same method. Most of those were relaxed by a learned potential and then loosely by DFT, which in a few left the potential's cell as it was.", "In our tests the cohesive energies of 22 transition metals missed by 0.4 eV per atom on average, and a compound carries its elements' errors in proportion.", "The states at the Fermi level are averaged over about 0.1 eV.", "A label such as Ta1 counts that element's sites, in the structure's order.", "The formation energy is relative to bcc Ta, bcc W and fcc Ir.", "Our list of phases has no other structure of this formula, so none was compared."], "structure": {"cell": {"a": 2.841, "c": 19.36}, "sites": [["Ta", "2g", 0, 0, 0.1998], ["Ta", "2g", 0, 0, 0.3998], ["W", "1a", 0, 0, 0], ["Ir", "1d", 0.5, 0.5, 0.5], ["Ir", "2h", 0.5, 0.5, 0.0967], ["Ir", "2h", 0.5, 0.5, 0.2999]], "relaxed_in": "r²SCAN", "before_relaxation": {"source": "a calculated one from the Alexandria database", "space_group": "P4/mmm", "cell": {"a": 2.858, "c": 19.498}, "sites": [["Ta", "2g", 0, 0, 0.2001], ["Ta", "2g", 0, 0, 0.3996], ["W", "1a", 0, 0, 0], ["Ir", "1d", 0.5, 0.5, 0.5], ["Ir", "2h", 0.5, 0.5, 0.0959], ["Ir", "2h", 0.5, 0.5, 0.3001]]}}, "values": {"formation_energy_eV_per_atom": -0.57, "energy_above_hull_meV_per_atom": 39, "cohesive_energy_eV_per_atom": 8.11, "band_gap_eV": 0.0, "states_at_fermi_level_per_eV_per_atom": 0.67, "unenhanced_sommerfeld_coefficient_mJ_per_K2_per_mol_of_atoms": 1.57, "density_g_per_cm3": 19.86, "volume_Å3_per_atom": 15.62, "magnetic_order": "none", "formation_energy_with_spin_orbit_eV_per_atom": -0.572, "band_gap_with_spin_orbit_eV": 0.0, "states_at_fermi_level_with_spin_orbit_per_eV_per_atom": 0.7, "dimensions_of_bonding": 3, "is_polar": false, "nearest_neighbours_Å": {"W–Ir": 2.75, "Ta–Ir": 2.79}, "neighbours": {"Ta1": "8 Ir (4 at 2.79 and 4 at 2.83 Å) and 4 Ta at 2.84 Å [cuboctahedron]", "Ta2": "8 Ir at 2.79 Å and 4 Ta at 2.84 Å [cuboctahedron]", "W": "8 Ir at 2.75 Å and 4 W at 2.84 Å [cuboctahedron]", "Ir1": "8 Ta at 2.79 Å and 4 Ir at 2.84 Å [cuboctahedron]", "Ir2": "4 W at 2.75 Å, 4 Ta at 2.83 Å and 4 Ir at 2.84 Å [cuboctahedron]", "Ir3": "8 Ta at 2.79 Å and 4 Ir at 2.84 Å [cuboctahedron]"}, "shortest_distances_of_other_pairs_Å": {"Ta–W": 3.87}, "lowest_mixture_of_other_formulas": [{"formula": "TaIr", "space_group": "Cmcm", "share_of_atoms": 0.52, "formation_energy_eV_per_atom": -0.652, "structure_is_by_analogy": true}, {"formula": "TaIr2", "space_group": "I4_1/amd", "share_of_atoms": 0.36, "formation_energy_eV_per_atom": -0.723, "structure_is_from": "our own calculations"}, {"formula": "TaW5", "space_group": "Cmmm", "share_of_atoms": 0.12, "formation_energy_eV_per_atom": -0.076, "structure_is_from": "Alexandria"}], "energy_above_that_mixture_meV_per_atom": 39}, "notes_on_the_results": {"notes": ["The TaIr in the mixture lies 11 meV per atom below a measured form, which is in space group Pmma (COD 1523600).", "No lower state came from starting with parallel or opposed spins. The first, coarse run had moments, which died in the relaxation."]}, "run_times": {"relaxation_and_ground_state": ["The learned potential PET-MAD, first guess at the structure, which DFT may not use (10 atoms): 16 s on 4 vCPUs (AMD EPYC).", "r²SCAN single point, 11 runs: from 12 s (10 atoms, 196 k-points, light settings) to 70 s (20 atoms, 98 k-points, spin-polarised, light settings) on 4 vCPUs (Intel Xeon), summing to 6.2 min.", "r²SCAN relaxation, 3 runs (10 atoms): from 11 s (576 k-points, 4 steps) to 23 s (242 k-points, spin-polarised, 5 steps) on 16 vCPUs (Intel Xeon), summing to 54 s.", "r²SCAN single point with band energies (10 atoms, 288 k-points, bands at 155 k-points): 16 s on 16 vCPUs (Intel Xeon).", "r²SCAN single point with density of states (10 atoms, 162 k-points, 1,296-point k-mesh for the density of states): 33 s on 4 vCPUs (Intel Xeon).", "r²SCAN+SOC single point with density of states (10 atoms, 162 k-points, 1,296-point k-mesh for the density of states): 59 s on 16 vCPUs (Intel Xeon).", "Together these used 62 vCPU-minutes."]}}